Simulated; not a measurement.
{"formula": "Y2Ni2Ga", "space_group": "Immm", "property": "phonon spectrum", "method": {"name": "harmonic phonons by finite displacements in r²SCAN", "program": "The DFT code for the forces and phonopy 4.13 for the interpolation, with our own scripts for the force constants and sums", "known_error": "In our tests on crystals that r²SCAN makes metals without moments, the entropy at 298 K was typically 2% from the measured one and at worst 13% too low (13 crystals), the highest optical frequency at Γ, without any longitudinal shift, typically 4% and at worst 14% (14), and the zone's boundary wasn't tested."}, "notes": ["The force constants are from frozen waves at 12 distinct wavevectors, on a superlattice that is at least 13 Å across.", "The electrons are smeared by 0.15 eV, which weakens any anomaly that comes from the Fermi surface.", "The sums over the modes are given whether or not the crystal survives to each temperature, and leave out anharmonicity, thermal expansion and the electrons' part.", "The k-points can move a metal's low modes far: in our tests a denser mesh raised one by half in one metal, and made a large imaginary one real in another.", "An instability that the Fermi surface causes between the calculated wavevectors could be missed, as could a weak one to a uniform strain.", "The Debye temperature is that of a Debye spectrum with the same mean frequency, and can lie far from the usual one, which rests on the sound waves.", "The dispersion's lines are in the reciprocal axes of the conventional cell, and run from Γ up to the wave that doubles the primitive cell. A point with * is interpolated, which is least sure for the lowest branches, and can make a real mode imaginary.", "Wavevectors q are in the reciprocal axes of the conventional cell."], "caution": "The crystal's structure or ground state is in some doubt; see the notes after the results.", "values": {"has_imaginary_modes": false, "highest_frequency_cm-1": 210, "optical_frequencies_at_gamma_cm-1": [125, 125, 132, 133, 141, 148, 154, 156, 173, 175, 189, 205], "frequencies_at_zone_boundary_cm-1": {"q = (0, 1/2, 1/2)": [68, 92, 96, 102, 118, 121, 137, 140, 143, 145, 145, 153, 178, 186, 206], "q = (1/2, 1/2, 0)": [72, 87, 92, 96, 110, 119, 134, 143, 146, 154, 167, 168, 182, 191, 200], "q = (0, 0, 1)": [75, 75, 82, 95, 95, 112, 133, 135, 146, 153, 154, 163, 173, 204, 209], "q = (1/2, 0, 1/2)": [75, 93, 99, 112, 123, 124, 133, 146, 156, 157, 159, 163, 165, 193, 202]}, "dispersion_cm-1": {"(ζ, 0, 0)": {"ζ = 0": [0, 0, 0, 125, 125, 132, 133, 141, 148, 154, 156, 173, 175, 189, 205], "ζ = 1/4*": [46, 59, 91, 117, 120, 125, 136, 145, 146, 148, 154, 166, 174, 184, 209], "ζ = 1/2": [86, 91, 101, 105, 116, 121, 138, 144, 146, 157, 158, 161, 170, 193, 204], "ζ = 3/4*": [82, 88, 101, 103, 105, 112, 125, 135, 148, 153, 155, 169, 175, 199, 210], "ζ = 1": [75, 75, 82, 95, 95, 112, 133, 135, 146, 153, 154, 163, 173, 204, 209]}, "(0, ζ, 0)": {"ζ = 0": [0, 0, 0, 125, 125, 132, 133, 141, 148, 154, 156, 173, 175, 189, 205], "ζ = 1/4*": [28, 46, 69, 113, 128, 133, 135, 140, 142, 145, 147, 170, 177, 189, 205], "ζ = 1/2": [61, 88, 95, 99, 122, 123, 130, 137, 139, 143, 146, 163, 180, 184, 206], "ζ = 3/4*": [73, 86, 91, 94, 105, 117, 119, 143, 148, 148, 152, 167, 176, 188, 208], "ζ = 1": [75, 75, 82, 95, 95, 112, 133, 135, 146, 153, 154, 163, 173, 204, 209]}, "(0, 0, ζ)": {"ζ = 0": [0, 0, 0, 125, 125, 132, 133, 141, 148, 154, 156, 173, 175, 189, 205], "ζ = 1/4*": [17, 23, 45, 115, 121, 130, 130, 140, 151, 155, 156, 166, 183, 185, 206], "ζ = 1/2": [37, 44, 86, 106, 111, 121, 123, 138, 144, 153, 159, 165, 178, 193, 208], "ζ = 3/4*": [58, 63, 96, 97, 107, 113, 129, 135, 138, 153, 156, 167, 174, 201, 209], "ζ = 1": [75, 75, 82, 95, 95, 112, 133, 135, 146, 153, 154, 163, 173, 204, 209]}}, "density_of_states": {"bin_width_cm-1": 20, "percent_of_modes": [0, 1, 2, 6, 10, 15, 19, 19, 14, 8, 6]}, "mean_frequency_cm-1": 136, "mean_frequency_by_element_cm-1": {"Y": 126, "Ni": 140, "Ga": 148}, "debye_temperature_of_the_mean_frequency_K": 261, "widest_gap_cm-1": 0, "zero_point_energy_meV_per_atom": 25.3, "vibrational_free_energy_meV_per_atom": {"50 K": 25, "100 K": 20, "200 K": -2, "298 K": -35, "600 K": -181, "1000 K": -435}, "vibrational_entropy_J_per_K_mol_atoms": {"50 K": 3.8, "100 K": 13.3, "200 K": 27.8, "298 K": 37.2, "600 K": 54.3, "1000 K": 67.0}, "isochoric_heat_capacity_J_per_K_mol_atoms": {"50 K": 8.8, "100 K": 18.2, "200 K": 22.9, "298 K": 24.0, "600 K": 24.7, "1000 K": 24.9}, "isochoric_specific_heat_at_298_K_J_per_g_K": 0.329, "mean_on_site_force_constant_N_per_m": {"Y": 91, "Ni": 72, "Ga": 97}, "rms_displacement_along_one_axis_at_298_K_Å": {"Y": 0.092, "Ni": 0.097, "Ga": 0.088}, "rms_displacement_along_one_axis_at_0_K_Å": {"Y": 0.041, "Ni": 0.048, "Ga": 0.043}, "rms_displacement_by_axis_at_298_K_Å": {"Y": {"a": 0.093, "b": 0.088, "c": 0.094}, "Ni": {"a": 0.088, "b": 0.104, "c": 0.098}, "Ga": {"a": 0.079, "b": 0.082, "c": 0.102}}}, "structure": {"cell": {"a": 4.169, "b": 5.329, "c": 8.262}, "sites": [["Y", "4i", 0, 0, 0.2982], ["Ni", "4g", 0, 0.2676, 0], ["Ga", "2b", 0, 0.5, 0.5]], "relaxed_in": "r²SCAN", "starting_structure": "a calculated one from the Materials Project"}, "ground_state": {"method": "r²SCAN", "program": "dft", "energy_above_hull_meV_per_atom": 0, "magnetic_order": "none"}, "notes_on_the_results": {"notes": ["The zone's boundary is listed only where a wave doubles the cell. The softest mode there has 66% of its kinetic energy on Y and 34% on Ni. Y moves furthest.", "The spectrum has no gap wider than 6 cm⁻¹.", "The remaining notes are on the crystal's structure and ground state.", "Learned potentials relaxed some other structures of this formula and put them higher, and DFT didn't calculate them, so one may still be lower."]}, "run_times": {"this_property": ["r²SCAN single point (5 atoms, 1,152 k-points): 18 s on 4 vCPUs (AMD EPYC).", "r²SCAN single point, 54 runs: from 15 s (5 atoms, 1,152 k-points) to 1.7 min (20 atoms, 288 k-points) on 16 vCPUs, summing to 52 min.", "phonopy, phonon spectrum and thermal properties from given force constants (5 atoms): 2 s on 4 vCPUs (AMD EPYC).", "phonopy, phonon density of states from given force constants (5 atoms): 2 s on 4 vCPUs (AMD EPYC).", "phonopy, phonon dispersion from given force constants (5 atoms): 2 s on 4 vCPUs (AMD EPYC).", "Together these used 14 vCPU-hours."]}}